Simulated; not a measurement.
{"formula": "Y4BiAs2Te", "space_group": "P2/m", "property": "orbital make-up of the electronic states", "method": {"name": "r²SCAN+rVV10, with Löwdin's projections of the states", "program": "our DFT code", "known_error": "In our tests on 61 crystals, our DFT code and VASP agreed within 0.05 eV on a centre and 1 point on a share nine times in ten, but another choice of orbitals often changes a share by 10 to 60% of itself, and typically moves a centre by 0.1 eV, or by 0.3 for an early metal's d and 0.7 for a metal's p."}, "notes": ["Our DFT code projects the states on free atoms' orbitals, made orthogonal by Löwdin's method, and our own script averages over energy, so counts and shares are approximate.", "A shell's centre is the mean energy of the middle 80% of its filled states, over all its element's atoms, and its marks are the means around their 10% and 90% points. Its count includes its share of the bonds, so a formally empty shell has one too.", "Energies are from the Fermi level, and states are counted down to −17 eV. A shell may have gaps between its marks, so its centre is a mean and needn't be a level. Weight in a distant band can pull a mark far out, and the centre too.", "Densities of states are of both spins, and are converged to about 5%, except beside narrow peaks and in dips. Those at the Fermi level are averaged over about 0.1 eV, so beside a steep edge they take in its tail.", "The rest of the states lies in shells that aren't named, such as most elements' outer s, or in no orbital, as between the atoms. Most metals' empty p shells aren't projected on, so their neighbours' counts and shares take in part of that weight.", "The d shell of Y is wide enough to take in part of the neighbours' states, so its weight in the filled states and at the Fermi level can be too high.", "These states are calculated without spin–orbit coupling, which would split Bi 6p and Te 5p."], "structure": {"cell": {"a": 7.31, "b": 4.22, "c": 7.436, "beta": 109.11}, "sites": [["Y", "2m", 0.2388, 0, 0.7232], ["Y", "2n", 0.2564, 0.5, 0.2745], ["Bi", "1a", 0, 0, 0], ["As", "1f", 0, 0.5, 0.5], ["As", "1g", 0.5, 0, 0.5], ["Te", "1e", 0.5, 0.5, 0]], "relaxed_in": "r²SCAN+rVV10", "starting_structure": "a calculated one from the Alexandria database"}, "values": {"filled_shells": {"Y 4d": {"electrons_per_atom": 2.0, "centre_eV": null, "lower_mark_eV": null, "upper_mark_eV": -0.9}, "Bi 6s": {"electrons_per_atom": 1.6, "centre_eV": -11.09, "lower_mark_eV": -11.5, "upper_mark_eV": -10.5}, "Bi 6p": {"electrons_per_atom": 3.9, "centre_eV": -2.48, "lower_mark_eV": -4.4, "upper_mark_eV": -1.4}, "As 4s": {"electrons_per_atom": 1.5, "centre_eV": -11.27, "lower_mark_eV": -11.6, "upper_mark_eV": -10.8}, "As 4p": {"electrons_per_atom": 4.0, "centre_eV": -3.22, "lower_mark_eV": -4.5, "upper_mark_eV": -2.2}, "Te 5s": {"electrons_per_atom": 1.6, "centre_eV": -12.45, "lower_mark_eV": -12.7, "upper_mark_eV": -11.7}, "Te 5p": {"electrons_per_atom": 4.6, "centre_eV": -4.09, "lower_mark_eV": -5.1, "upper_mark_eV": -2.5}}, "states_at_the_fermi_level_per_eV_per_atom": 0.26, "mean_states_per_eV_per_atom_in_ranges_from_the_fermi_level": {"−1.5 to 0 eV": 0.16, "−0.3 to 0 eV": 0.21, "0 to 0.3 eV": 0.36, "0 to 1.5 eV": 0.45}, "shares_at_the_fermi_level_percent": {"Y 4d": 82, "As 4p": 5, "Bi 6p": 5, "Te 5p": 3, "the rest": 5}, "states_at_the_fermi_level_per_eV_per_atom_of_its_element": {"Y 4d": 0.42, "Bi 6s": 0.002, "Bi 6p": 0.1, "As 4s": 0.003, "As 4p": 0.053, "Te 5s": 0.002, "Te 5p": 0.065}}, "ground_state": {"method": "r²SCAN+rVV10", "program": "our DFT code", "energy_above_hull_meV_per_atom": 15, "magnetic_order": "none"}, "notes_on_the_results": {"notes": ["Part of Y 4d lies far down, among the s bands, which pull its lower mark down to −9.1 eV, and can pull its centre too, which comes out at −3.32 eV, so neither is given as a value.", "Within 1.5 eV of the Fermi level the density of states, per eV and atom and averaged over about 0.1 eV, is highest (0.67) at the upper end of that range. Within 1.5 eV of the Fermi level it is lowest (0.076) at −0.75 eV."]}, "run_times": {"this_property": ["Our DFT code, r²SCAN+rVV10 single point with density of states (8 atoms, 225 k-points, 1,600-point k-mesh for the density of states): 36 s on 16 vCPUs (AMD EPYC)."]}}